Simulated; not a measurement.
{"material": "P6₃/mmc TiSe(10-10) on P6₃/mmc PdTe(10-11)", "family": "joints between two conductors", "design": {"substrate": "PdTe", "film": "TiSe", "fit": 1}, "method": "One abrupt interface between two stoichiometric slabs in vacuum, at 0 K, with the film strained to the substrate. Indices are on the axes of each space group's standard setting. Each crystal was relaxed beforehand in r²SCAN+rVV10 in VASP. The learned potential PET-MAD ranked its faces and endings, and with D3 chose the arrangement, and but for magnetic metals and some other magnets set the film's thinning and inner displacements and each slab's far face, which DFT holds as they are. r²SCAN+rVV10 in our DFT code (PAW, 480 eV, dipole correction) relaxed up to 6 Å on each side of the interface, and the same atoms of each slab alone, for up to three pairs of endings. The values are those of the pair with the highest work of separation less the cost of its two cuts, which is the potential's less what the bare slabs gain in DFT.", "check_against_measurements": {"summary": "The works were compared with published values for 30 pairs. The 6 pairs of solid elements, whose values rest on estimated surface energies, were 0.27 J/m² off (root mean square), but the 24 of a metal on a carbide, nitride or boride, mostly measured as liquid drops and then raised by 28% (the median by which the solid metals' calculated surface energies exceed their liquids' measured surface tensions), were 1.3 J/m² too high on average, and their differences hardly beat predicting none (1.15 against 1.26 J/m²). The work functions of 41 faces, nearly all of elements, were 0.31 eV off, and 0.11 eV too low on average. Works between other compounds, and the distance, are unchecked. About a fifth of the library was added after this comparison: most of its magnets, ordered alloys and semimetals, every crystal of over 24 atoms, and those with Pr, Nd or a noble gas.", "properties": {"work of separation": {"bar": "missed, with an error in a change of 1.18 J/m², against a bar of 0.45 and 1.44 for predicting no change", "least_change_taken_as_resolved": "1.45 J/m²"}, "contact potential": {"bar": "missed, with an error in a change of 0.41 eV, against a bar of 0.30 and 0.82 for predicting no change", "least_change_taken_as_resolved": "0.45 eV"}}}, "warnings": ["Nothing tests how far the two crystals would react in time, or whether this interface could be grown. Other faces, endings or oxygen contents can give very different values."], "caution": "Some of these results are doubtful; see the notes after them.", "substrate": {"formula": "PdTe", "space_group": "P6_3/mmc", "lattice_lengths_A": [4.17, 4.17, 5.708], "face": "(10-11)", "cells_in_the_ending": 1, "outer_planes_before_relaxing": "Pd, PdTe at 1.4 Å, Te at 1.8 Å", "on_the_relaxed_bare_face": "each element's outermost atom lies at a depth of 0.0 Å for Te and 0.6 Å for Pd", "bare_work_function_eV": 4.85}, "film": {"formula": "TiSe", "space_group": "P6_3/mmc", "lattice_lengths_A": [3.415, 3.415, 6.753], "face": "(10-10)", "cells_in_the_ending": 1, "outer_planes_before_relaxing": "Se, Ti₂ at 1.0 Å, Se at 2.0 Å, Se at 3.0 Å", "on_the_relaxed_bare_face": "each element's outermost atom lies at a depth of 0.0 Å for Se and 1.2 Å for Ti", "note": "The lattice lengths are the unstrained crystal's, and the bare levels the strained film's.", "bare_work_function_eV": 3.98}, "fit": "6 cells of TiSe(10-10) on 5 of PdTe(10-11), with [1-211] along [4-51-3], in 140.8 Å² and 176 atoms; the film is strained by +1.8% and +0.0% in the plane and −0.5% along its normal", "values": {"work_of_separation_J_per_m2": 1.18, "shortest_distance_across_A": 2.45, "contact_potential_eV": -0.87}, "standard_errors": {}, "definitions": {"work_of_separation_J_per_m2": "The energy to part the interface into two relaxed slabs, with the film still strained.", "shortest_distance_across_A": "The shortest distance between an atom of the substrate and one of the film.", "contact_potential_eV": "The film's work function less the substrate's, on the bare faces that join."}, "search": ["the learned potential PET-MAD, with D3's dispersion, relaxed 32 placings of 2 pairs of endings, and has a work of separation of 1.35 J/m² for this one", "PdTe ends, before relaxing and in one cell of its face, in Pd, PdTe at 1.4 Å, Te at 1.8 Å", "TiSe ends, before relaxing and in one cell of its face, in Se, Ti₂ at 1.0 Å, Se at 2.0 Å, Se at 3.0 Å"], "other_endings": ["in the same DFT with PdTe ending in PdTe, Te at 0.5 Å, Pd at 1.8 Å, which ranks 0.29 J/m² behind: contact potential −1.03 eV and work of separation 0.96 J/m², with a bare work function of 5.01 eV for PdTe and Se–Pd nearest across (its joined cell's furthest atom, of Pd, moved 1.67 Å; less sure, for a rearranged joined cell and the start of a reaction or of mixing)"], "bonding": "shortest distance across 2.45 Å (Se–Pd, the film's atom first); contacts within 1.17 times their covalent radii and 0.7 Å of both atoms' shortest: Se–Pd 5.7 per nm² at 2.45–3.01 Å, Ti–Pd 4.3 per nm² at 2.70–3.21 Å, Ti–Te 7.1 per nm² at 2.89–3.11 Å", "structure": {"cell_A": [[-10.425, -6.755, 0.0], [10.425, -6.755, 0.0], [0.0, 0.0, 36.0]], "symbols": "Te Pd Te Pd Te Pd Te Pd Te Pd Te Pd Te Pd Te Pd Te Pd Te Pd Te Pd Te Pd Te Pd Te Pd Te Pd Te Pd Te Pd Te Pd Te Pd Te Pd Te Pd Te Pd Te Pd Te Pd Te Pd Te Pd Te Pd Te Pd Te Pd Te Pd Te Pd Te Pd Te Pd Te Pd Te Pd Te Pd Te Pd Te Pd Te Pd Te Pd Se Ti Ti Se Se Ti Ti Se Se Ti Ti Se Se Ti Ti Se Se Ti Ti Se Se Ti Ti Se Se Ti Ti Se Se Ti Ti Se Se Ti Ti Se Se Ti Ti Se Se Ti Ti Se Se Ti Ti Se Se Ti Ti Se Se Ti Ti Se Se Ti Ti Se Se Ti Ti Se Se Ti Ti Se Se Ti Ti Se Se Ti Ti Se Se Ti Ti Se Se Ti Ti Se Se Ti Ti Se Se Ti Ti Se Se Ti Ti Se", "substrate_atoms": 80, "positions_from_the_learned_potential_A": [[-4.17, -4.87, 6.54], [4.17, -9.88, 7.01], [6.25, -8.19, 7.04], [-6.26, -5.69, 8.28], [4.17, -10.04, 9.7], [6.25, -8.19, 9.8], [-4.17, -6.31, 10.04], [-4.17, -3.86, 11.37], [6.17, -8.15, 12.65], [-4.08, -6.38, 12.77], [-6.22, -4.54, 13.19], [4.14, -9.03, 14.65], [-3.94, -6.72, 15.38], [-6.1, -4.94, 16.04], [-4.0, -3.54, 17.24], [-6.1, -7.68, 16.69], [-0.0, -4.87, 6.54], [-2.09, -3.12, 7.01], [-0.0, -1.44, 7.04], [-2.09, -5.69, 8.28], [-2.08, -3.29, 9.7], [-0.0, -1.43, 9.8], [-0.0, -6.31, 10.04], [0.0, -3.86, 11.37], [-0.03, -1.32, 12.52], [0.13, -6.39, 12.71], [-2.14, -4.39, 13.15], [-3.1, -2.52, 14.79], [0.07, -6.37, 15.32], [-2.01, -4.88, 16.24], [-0.01, -3.33, 17.32], [-1.7, -7.79, 16.66], [4.17, -4.87, 6.54], [2.08, -3.12, 7.01], [-6.26, -8.19, 7.04], [2.08, -5.69, 8.28], [2.09, -3.29, 9.7], [-6.26, -8.19, 9.8], [4.17, -6.31, 10.04], [4.17, -3.86, 11.37], [-6.25, -8.14, 12.63], [4.03, -6.38, 12.75], [2.13, -4.38, 13.11], [2.9, -2.48, 14.85], [4.05, -6.47, 15.37], [2.03, -4.88, 16.42], [4.08, -3.48, 17.24], [1.94, -7.86, 16.54], [2.08, -11.62, 6.54], [-0.0, -9.88, 7.01], [2.08, -8.19, 7.04], [-0.01, -12.45, 8.28], [0.0, -10.04, 9.7], [2.08, -8.19, 9.8], [-8.34, -6.31, 10.04], [2.08, -10.62, 11.37], [2.08, -8.41, 12.88], [-8.34, -6.35, 12.77], [0.01, -11.25, 13.18], [0.03, -8.97, 14.61], [-8.22, -6.64, 15.39], [0.06, -10.16, 17.39], [2.69, -10.2, 17.45], [0.02, -13.14, 16.89], [-2.09, -11.62, 6.54], [-4.17, -9.88, 7.01], [-2.09, -8.19, 7.04], [6.25, -5.69, 8.28], [-4.17, -10.04, 9.7], [-2.09, -8.19, 9.8], [8.34, -6.31, 10.04], [-2.08, -10.62, 11.37], [-2.01, -8.16, 12.62], [8.28, -6.36, 12.78], [6.33, -4.44, 13.22], [-2.91, -9.4, 14.8], [8.24, -6.7, 15.41], [6.23, -4.94, 16.09], [-2.56, -10.17, 17.46], [6.03, -7.76, 16.67], [0.05, -10.04, 29.46], [1.79, -8.55, 28.21], [1.79, -11.53, 28.21], [-6.9, -6.66, 27.65], [1.78, -10.04, 26.29], [3.52, -8.31, 25.52], [-6.9, -5.01, 25.52], [-8.64, -6.66, 24.53], [0.05, -10.05, 23.53], [1.79, -8.36, 22.6], [1.79, -11.73, 22.55], [-6.91, -6.72, 21.61], [1.74, -10.01, 20.62], [0.04, -8.32, 19.49], [0.06, -11.76, 19.61], [-8.65, -6.72, 18.69], [3.52, -10.04, 29.46], [5.26, -8.55, 28.21], [-5.16, -4.77, 28.21], [-3.43, -6.66, 27.65], [5.26, -10.04, 26.29], [7.0, -8.31, 25.52], [-3.43, -5.01, 25.52], [-5.16, -6.66, 24.53], [3.52, -10.05, 23.52], [5.24, -8.37, 22.59], [-5.2, -4.97, 22.52], [-3.43, -6.66, 21.63], [5.18, -10.01, 20.56], [3.41, -8.31, 19.61], [-6.97, -5.01, 19.72], [-5.15, -6.68, 18.73], [-3.43, -10.04, 29.46], [-1.69, -8.55, 28.21], [-1.69, -11.53, 28.21], [0.05, -13.41, 27.65], [-1.69, -10.04, 26.29], [0.05, -8.31, 25.52], [0.05, -11.77, 25.52], [8.74, -6.66, 24.53], [-3.42, -10.05, 23.52], [-1.7, -8.36, 22.59], [-1.7, -11.73, 22.55], [0.05, -13.42, 21.61], [-1.64, -10.02, 20.62], [-3.31, -8.3, 19.65], [7.05, -5.01, 19.73], [8.72, -6.7, 18.7], [-3.43, -3.28, 29.46], [-1.69, -1.79, 28.21], [-1.69, -4.77, 28.21], [0.05, -6.66, 27.65], [-1.69, -3.28, 26.29], [0.05, -1.55, 25.52], [0.05, -5.01, 25.52], [-1.69, -6.66, 24.53], [-3.44, -3.3, 23.5], [-1.67, -1.62, 22.57], [-1.68, -4.97, 22.53], [0.05, -6.7, 21.59], [-1.74, -3.27, 20.55], [6.93, -8.34, 19.59], [-3.5, -4.97, 19.69], [-1.69, -6.53, 18.75], [0.05, -3.28, 29.46], [1.79, -1.79, 28.21], [1.79, -4.77, 28.21], [3.52, -6.66, 27.65], [1.78, -3.28, 26.29], [-6.9, -8.31, 25.52], [3.52, -5.01, 25.52], [1.79, -6.66, 24.53], [0.05, -3.31, 23.51], [1.76, -1.62, 22.58], [1.78, -4.97, 22.51], [3.52, -6.68, 21.61], [1.83, -3.25, 20.55], [0.02, -1.59, 19.65], [0.07, -4.94, 19.68], [1.78, -6.56, 18.7], [3.52, -3.28, 29.46], [-5.16, -8.55, 28.21], [5.26, -4.77, 28.21], [7.0, -6.66, 27.65], [-5.17, -10.04, 26.29], [-3.43, -8.31, 25.52], [7.0, -5.01, 25.52], [5.26, -6.66, 24.53], [3.53, -3.3, 23.5], [-5.14, -8.38, 22.58], [5.28, -4.97, 22.52], [7.0, -6.72, 21.61], [-5.09, -10.01, 20.56], [-6.84, -8.34, 19.58], [3.55, -4.97, 19.68], [5.25, -6.66, 18.73]], "relaxed_positions_A": [[-4.17, -4.87, 6.54], [4.17, -9.88, 7.01], [6.25, -8.19, 7.04], [-6.26, -5.69, 8.28], [4.17, -10.04, 9.7], [6.25, -8.19, 9.8], [-4.17, -6.31, 10.04], [-4.17, -3.86, 11.37], [6.16, -8.12, 12.67], [-4.11, -6.37, 12.81], [-6.22, -4.53, 13.15], [4.22, -8.96, 14.54], [-3.89, -6.74, 15.42], [-6.18, -4.87, 15.92], [-4.06, -3.56, 17.27], [-6.09, -7.6, 16.69], [-0.0, -4.87, 6.54], [-2.09, -3.12, 7.01], [-0.0, -1.44, 7.04], [-2.09, -5.69, 8.28], [-2.08, -3.29, 9.7], [-0.0, -1.43, 9.8], [-0.0, -6.31, 10.04], [0.0, -3.86, 11.37], [-0.05, -1.3, 12.53], [0.12, -6.36, 12.73], [-2.16, -4.38, 13.15], [-3.18, -2.53, 14.82], [0.09, -6.28, 15.37], [-2.05, -4.87, 16.27], [-0.04, -3.26, 17.32], [-1.6, -7.83, 16.71], [4.17, -4.87, 6.54], [2.08, -3.12, 7.01], [-6.26, -8.19, 7.04], [2.08, -5.69, 8.28], [2.09, -3.29, 9.7], [-6.26, -8.19, 9.8], [4.17, -6.31, 10.04], [4.17, -3.86, 11.37], [-6.26, -8.13, 12.66], [4.03, -6.34, 12.79], [2.13, -4.34, 13.11], [2.93, -2.48, 14.92], [4.01, -6.44, 15.44], [2.02, -4.94, 16.76], [4.12, -3.43, 17.23], [1.88, -7.92, 16.44], [2.08, -11.62, 6.54], [-0.0, -9.88, 7.01], [2.08, -8.19, 7.04], [-0.01, -12.45, 8.28], [0.0, -10.04, 9.7], [2.08, -8.19, 9.8], [-8.34, -6.31, 10.04], [2.08, -10.62, 11.37], [2.09, -8.34, 12.84], [-8.36, -6.36, 12.77], [-0.0, -11.2, 13.16], [-0.05, -8.85, 14.48], [-8.25, -6.64, 15.38], [0.08, -10.18, 17.43], [2.69, -10.2, 17.47], [0.02, -13.23, 16.91], [-2.09, -11.62, 6.54], [-4.17, -9.88, 7.01], [-2.09, -8.19, 7.04], [6.25, -5.69, 8.28], [-4.17, -10.04, 9.7], [-2.09, -8.19, 9.8], [8.34, -6.31, 10.04], [-2.08, -10.62, 11.37], [-2.03, -8.13, 12.63], [8.3, -6.34, 12.81], [6.32, -4.43, 13.21], [-2.95, -9.33, 14.81], [8.25, -6.77, 15.42], [6.28, -4.96, 16.0], [-2.55, -10.19, 17.45], [5.96, -7.76, 16.72], [0.05, -10.04, 29.52], [1.79, -8.55, 28.27], [1.79, -11.53, 28.27], [-6.89, -6.66, 27.71], [1.79, -10.04, 26.36], [3.53, -8.31, 25.58], [-6.9, -5.02, 25.58], [-8.63, -6.66, 24.6], [0.06, -10.06, 23.56], [1.82, -8.35, 22.6], [1.82, -11.73, 22.52], [-6.9, -6.73, 21.66], [1.74, -10.01, 20.64], [-0.0, -8.34, 19.5], [0.07, -11.78, 19.6], [-8.62, -6.75, 18.72], [3.53, -10.04, 29.52], [5.27, -8.55, 28.27], [-5.16, -4.78, 28.27], [-3.42, -6.66, 27.71], [5.26, -10.04, 26.36], [7.0, -8.31, 25.58], [-3.42, -5.02, 25.58], [-5.16, -6.66, 24.6], [3.52, -10.06, 23.57], [5.21, -8.36, 22.57], [-5.19, -4.98, 22.52], [-3.42, -6.67, 21.67], [5.19, -10.02, 20.6], [3.5, -8.3, 19.7], [-6.97, -5.03, 19.78], [-5.13, -6.67, 18.77], [-3.42, -10.04, 29.52], [-1.68, -8.55, 28.27], [-1.68, -11.53, 28.27], [0.06, -13.42, 27.71], [-1.69, -10.04, 26.36], [0.05, -8.31, 25.58], [0.05, -11.77, 25.58], [8.74, -6.66, 24.6], [-3.41, -10.05, 23.57], [-1.69, -8.36, 22.58], [-1.73, -11.73, 22.53], [0.05, -13.42, 21.65], [-1.63, -10.02, 20.64], [-3.3, -8.29, 19.67], [7.08, -5.02, 19.81], [8.71, -6.72, 18.73], [-3.42, -3.29, 29.52], [-1.68, -1.8, 28.27], [-1.68, -4.78, 28.27], [0.06, -6.66, 27.71], [-1.69, -3.29, 26.36], [0.05, -1.56, 25.58], [0.05, -5.02, 25.58], [-1.68, -6.66, 24.6], [-3.43, -3.29, 23.55], [-1.64, -1.62, 22.58], [-1.68, -4.97, 22.54], [0.05, -6.7, 21.62], [-1.72, -3.28, 20.59], [6.92, -8.34, 19.6], [-3.5, -4.98, 19.72], [-1.67, -6.51, 18.77], [0.05, -3.29, 29.52], [1.79, -1.8, 28.27], [1.79, -4.78, 28.27], [3.53, -6.66, 27.71], [1.79, -3.29, 26.36], [-6.9, -8.31, 25.58], [3.53, -5.02, 25.58], [1.79, -6.66, 24.6], [0.05, -3.32, 23.56], [1.75, -1.62, 22.6], [1.76, -4.95, 22.47], [3.53, -6.64, 21.65], [1.83, -3.23, 20.57], [0.02, -1.59, 19.67], [0.16, -4.95, 19.66], [1.79, -6.66, 18.72], [3.53, -3.29, 29.52], [-5.16, -8.55, 28.27], [5.27, -4.78, 28.27], [7.01, -6.66, 27.71], [-5.16, -10.04, 26.36], [-3.42, -8.31, 25.58], [7.0, -5.02, 25.58], [5.27, -6.66, 24.6], [3.53, -3.31, 23.54], [-5.14, -8.38, 22.58], [5.34, -4.97, 22.53], [7.01, -6.74, 21.66], [-5.08, -10.02, 20.59], [-6.79, -8.34, 19.62], [3.48, -4.96, 19.62], [5.25, -6.62, 18.78]], "largest_force_eV_per_A": 0.055}, "notes_on_the_results": {"warnings": ["The joined cell has rearranged, moving an atom of Pd in PdTe by 1.7 Å, and another search could end elsewhere.", "Alone, the slab of PdTe has rearranged, moving an atom of Pd by 2.7 Å. Its bare levels are that slab's, and the work is measured against it.", "In the joined cell, through much of the slab of PdTe, some distances between neighbours have changed by about 0.5 Å beyond any strain, so it may no longer have the structure that is named.", "The calculated cell of TiSe differs in shape from its measured one by over 5%, so the fit and the strains may not be the real crystal's."]}, "run_times": ["structure search with the learned potential PET-MAD and D3 (176 atoms): 611 s on 16 vCPUs (AMD EPYC).", "r²SCAN+rVV10 relaxation of a slab in our DFT code, 5 runs (80 to 176 atoms): 304 to 1,053 s each on 16 vCPUs (Intel Xeon).", "r²SCAN+rVV10 single point of a slab in our DFT code, 2 runs (176 atoms): 254 to 344 s each on 60 vCPUs (Intel Xeon).", "r²SCAN+rVV10 single point of a slab in our DFT code, 3 runs (80 to 96 atoms): 136 to 335 s each on 16 vCPUs (Intel Xeon)."]}